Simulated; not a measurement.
{"formula": "CaLaSbTe", "space_group": "R3m", "property": "orbital make-up of the electronic states", "method": {"name": "r²SCAN+rVV10, with Löwdin's projections of the states", "program": "our DFT code", "known_error": "In our tests on 61 crystals, our DFT code and VASP agreed within 0.05 eV on a centre and 1 point on a share nine times in ten, but another choice of orbitals often changes a share by 10 to 60% of itself, and typically moves a centre by 0.1 eV, or by 0.3 for an early metal's d and 0.7 for a metal's p."}, "notes": ["Our DFT code projects the states on free atoms' orbitals, made orthogonal by Löwdin's method, and our own script averages over energy, so counts and shares are approximate.", "A shell's centre is the mean energy of the middle 80% of its filled states, over all its element's atoms, and its marks are the means around their 10% and 90% points. Its count includes its share of the bonds, so a formally empty shell has one too.", "Energies are from the valence-band top, and states are counted down to −12 eV, or −17 for La 5d, Sb 5s, Sb 5p, Te 5s and Te 5p. A shell may have gaps between its marks, so its centre is a mean and needn't be a level. Weight in a distant band can pull a mark far out, and the centre too.", "The shares of the highest filled and the lowest empty state are means over any states that are degenerate with them. Those within 0.3 eV can differ, since a flatter band nearby can outweigh that state.", "The rest of the states lies in shells that aren't named, such as most elements' outer s, or in no orbital, as between the atoms. Most metals' empty p shells aren't projected on, so their neighbours' counts and shares take in part of that weight.", "The empty d shell of Ca is projected on for the shares, and not for the counts.", "The d shells of Ca and La are wide enough to take in part of the neighbours' states, so their weight in the filled states can be too high.", "The f shell of La is empty in the free atom, so its count is mixed in from other states, and its weight in the filled states depends much on the projection.", "r²SCAN puts the empty f levels of La too low, so their share of the lowest empty states can be too high.", "These states are calculated without spin–orbit coupling, which would split Sb 5p and Te 5p.", "The remaining notes are on the crystal's structure and ground state.", "Without spin–orbit coupling, a narrow gap in r²SCAN+rVV10 of a compound of Sb, Te, Hg or Tl can be too wide as well as too narrow.", "With spin–orbit coupling a gap in r²SCAN+rVV10 is usually too narrow, so it needn't be nearer the real one than the gap without."], "structure": {"cell": {"a": 4.59, "c": 22.221}, "sites": [["Ca", "3a", 0, 0, 0], ["La", "3a", 0, 0, 0.4921], ["Sb", "3a", 0, 0, 0.7462], ["Te", "3a", 0, 0, 0.2485]], "relaxed_in": "r²SCAN+rVV10", "starting_structure": "a calculated one from the Alexandria database"}, "values": {"filled_shells": {"La 5d": {"electrons_per_atom": 1.9, "centre_eV": null, "lower_mark_eV": null, "upper_mark_eV": -0.7}, "La 4f": {"electrons_per_atom": 0.2, "centre_eV": -1.08, "lower_mark_eV": -3.6, "upper_mark_eV": -0.4}, "Sb 5s": {"electrons_per_atom": 1.6, "centre_eV": -8.06, "lower_mark_eV": -8.3, "upper_mark_eV": -7.5}, "Sb 5p": {"electrons_per_atom": 4.3, "centre_eV": -1.11, "lower_mark_eV": -2.4, "upper_mark_eV": -0.5}, "Te 5s": {"electrons_per_atom": 1.7, "centre_eV": -10.81, "lower_mark_eV": -11.0, "upper_mark_eV": -10.5}, "Te 5p": {"electrons_per_atom": 4.9, "centre_eV": -2.47, "lower_mark_eV": -3.3, "upper_mark_eV": -1.3}}, "shares_within_0.3_eV_of_the_valence_band_top_percent": {"Sb 5p": 53, "Te 5p": 20, "La 5d": 12, "La 4f": 8, "Ca 3d": 6, "the rest": 2}, "shares_within_0.3_eV_of_the_conduction_band_bottom_percent": {"La 5d": 58, "Ca 3d": 27, "Sb 5p": 5, "La 4f": 3, "Te 5p": 2, "the rest": 5}, "shares_of_the_highest_filled_state_percent": {"Sb 5p": 54, "Te 5p": 23, "La 4f": 10, "La 5d": 10, "Ca 3d": 1, "the rest": 1}, "shares_of_the_lowest_empty_state_percent": {"La 5d": 60, "Ca 3d": 30, "Sb 5p": 4, "La 4f": 1, "the rest": 5}}, "ground_state": {"method": "r²SCAN+rVV10", "program": "our DFT code", "energy_above_hull_meV_per_atom": 62, "magnetic_order": "none"}, "notes_on_the_results": {"notes": ["Part of La 5d lies far down, among the s bands, which pull its lower mark down to −7.7 eV, and can pull its centre too, which comes out at −2.23 eV, so neither is given as a value."]}, "run_times": {"this_property": ["Our DFT code, r²SCAN+rVV10 single point with density of states, 2 runs (4 atoms, 8×8×8 k-mesh, 14×14×14 k-mesh for the density of states): 20 to 24 s each on 16 vCPUs (AMD EPYC).", "Of these, the runs added for the analysis of the shells (methods run: r²SCAN+rVV10) used 5.3 vCPU-minutes.", "Of these, the runs added for the analysis of the band edges (methods run: r²SCAN+rVV10) used 6.4 vCPU-minutes.", "A calculation may also rest on runs that weren't added for it."]}}